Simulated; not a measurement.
{"formula": "(NH4)2Mn(SO4)F3", "space_group": "P2_1/c", "property": "electric field gradients and quadrupole couplings", "method": {"name": "r²SCAN+U+rVV10 (U = 1.7 eV on Mn)", "program": "dft", "known_error": "In our tests on 74 crystals, none a known magnet or with a U, 83 quadrupole couplings lay typically 10% from the measured ones, but small ones can be far off, and in four salts with nearly degenerate d orbitals Fe's Mössbauer splittings were mostly 1.6 to 3 times too large."}, "notes": ["The gradients are for atoms at rest. Vzz is the tensor's principal value of largest size. A coupling is the size of eQVzz/h, for the isotope's tabulated quadrupole moment Q (Stone, IAEA, INDC(NDS)-0833, 2021). A site's number counts its element's sites in the structure's order.", "The gradients are those of the magnetic state, whose order, uneven filling of the orbitals or slight distortion can give a site a gradient or an asymmetry that the structure's symmetry forbids. Where it makes a site's atoms differ, the largest is given. An NQR line leaves out the hyperfine field of that order, which would split it.", "Our tests had no ²H, and no ¹⁴N in a molecule. Where water or a CH₃, NH₃ or NH₄ group turns, a measured coupling is an average, and can be far smaller.", "The remaining notes are on the crystal's structure and ground state.", "In our tests on oxides, the gap in r²SCAN with a U missed measured ones by 0.5 eV on average, and was about as often too wide as too narrow.", "r²SCAN+U+rVV10 can choose the wrong magnetic order, or give one to a crystal that really has none."], "caution": "The crystal's structure or ground state is in some doubt; see the notes after the results.", "structure": {"cell": {"a": 7.345, "b": 11.012, "c": 8.724, "beta": 91.79}, "sites": [["N", "4e", 0.1821, 0.1849, 0.329], ["N", "4e", 0.3103, 0.6837, 0.8262], ["H", "4e", 0.052, 0.1541, 0.3479], ["H", "4e", 0.1773, 0.2229, 0.8126], ["H", "4e", 0.236, 0.6614, 0.9201], ["H", "4e", 0.2292, 0.1416, 0.2344], ["H", "4e", 0.2552, 0.6455, 0.7288], ["H", "4e", 0.2623, 0.165, 0.4242], ["H", "4e", 0.3176, 0.7763, 0.816], ["H", "4e", 0.4408, 0.6504, 0.843], ["Mn", "2a", 0, 0, 0], ["Mn", "2b", 0.5, 0, 0], ["S", "4e", 0.2503, 0.4996, 0.1954], ["O", "4e", 0.1107, 0.0606, 0.7901], ["O", "4e", 0.1659, 0.5957, 0.1017], ["O", "4e", 0.3408, 0.0922, 0.6037], ["O", "4e", 0.3893, 0.5601, 0.3018], ["F", "4e", 0.0334, 0.6576, 0.4516], ["F", "4e", 0.2425, 0.0039, 0.1021], ["F", "4e", 0.4728, 0.1569, 0.9429]], "relaxed_in": "r²SCAN+U+rVV10 (U = 1.7 eV on Mn)", "starting_structure": "a measured one from the Crystallography Open Database"}, "values": {"sites": {"N1": {"Vzz_1e21_V_per_m2": 0.53, "asymmetry": 0.44, "isotope": "14N", "quadrupole_coupling_size_MHz": 0.261, "highest_NQR_line_MHz": 0.224}, "N2": {"Vzz_1e21_V_per_m2": 0.67, "asymmetry": 0.55, "isotope": "14N", "quadrupole_coupling_size_MHz": 0.331, "highest_NQR_line_MHz": 0.294}, "H1": {"Vzz_1e21_V_per_m2": 2.72, "asymmetry": 0.01, "isotope": "2H", "quadrupole_coupling_size_MHz": 0.188, "highest_NQR_line_MHz": 0.141}, "H2": {"Vzz_1e21_V_per_m2": 2.93, "asymmetry": 0.02, "isotope": "2H", "quadrupole_coupling_size_MHz": 0.203, "highest_NQR_line_MHz": 0.153}, "H3": {"Vzz_1e21_V_per_m2": 2.88, "asymmetry": 0.02, "isotope": "2H", "quadrupole_coupling_size_MHz": 0.199, "highest_NQR_line_MHz": 0.15}, "H4": {"Vzz_1e21_V_per_m2": 3.12, "asymmetry": 0.0, "isotope": "2H", "quadrupole_coupling_size_MHz": 0.216, "highest_NQR_line_MHz": 0.162}, "H5": {"Vzz_1e21_V_per_m2": 3.22, "asymmetry": 0.0, "isotope": "2H", "quadrupole_coupling_size_MHz": 0.222, "highest_NQR_line_MHz": 0.167}, "H6": {"Vzz_1e21_V_per_m2": 2.92, "asymmetry": 0.02, "isotope": "2H", "quadrupole_coupling_size_MHz": 0.202, "highest_NQR_line_MHz": 0.152}, "H7": {"Vzz_1e21_V_per_m2": 2.98, "asymmetry": 0.01, "isotope": "2H", "quadrupole_coupling_size_MHz": 0.206, "highest_NQR_line_MHz": 0.155}, "H8": {"Vzz_1e21_V_per_m2": 2.71, "asymmetry": 0.02, "isotope": "2H", "quadrupole_coupling_size_MHz": 0.187, "highest_NQR_line_MHz": 0.141}, "Mn1": {"Vzz_1e21_V_per_m2": 3.89, "asymmetry": 0.51, "Vzz_axis": "towards a neighbouring F", "isotope": "55Mn", "quadrupole_coupling_size_MHz": 31.0, "highest_NQR_line_MHz": 8.9}, "Mn2": {"Vzz_1e21_V_per_m2": -2.71, "asymmetry": 0.51, "Vzz_axis": "at 87° to its shortest bond (to F)", "isotope": "55Mn", "quadrupole_coupling_size_MHz": 21.6, "highest_NQR_line_MHz": 6.19}, "S": {"Vzz_1e21_V_per_m2": 2.52, "asymmetry": 0.72, "isotope": "33S", "quadrupole_coupling_size_MHz": 4.24, "highest_NQR_line_MHz": 2.29}, "O1": {"Vzz_1e21_V_per_m2": 13.6, "asymmetry": 0.17, "isotope": "17O", "quadrupole_coupling_size_MHz": 8.43, "highest_NQR_line_MHz": 2.52}, "O2": {"Vzz_1e21_V_per_m2": 13.1, "asymmetry": 0.04, "isotope": "17O", "quadrupole_coupling_size_MHz": 8.12, "highest_NQR_line_MHz": 2.43}, "O3": {"Vzz_1e21_V_per_m2": 13.2, "asymmetry": 0.09, "isotope": "17O", "quadrupole_coupling_size_MHz": 8.15, "highest_NQR_line_MHz": 2.44}, "O4": {"Vzz_1e21_V_per_m2": 13.9, "asymmetry": 0.29, "isotope": "17O", "quadrupole_coupling_size_MHz": 8.6, "highest_NQR_line_MHz": 2.54}, "F1": {"Vzz_1e21_V_per_m2": 11.1, "asymmetry": 0.06}, "F2": {"Vzz_1e21_V_per_m2": 7.11, "asymmetry": 0.45}, "F3": {"Vzz_1e21_V_per_m2": 11.0, "asymmetry": 0.03}}}, "ground_state": {"method": "r²SCAN+U+rVV10", "program": "dft", "energy_above_hull_meV_per_atom": 1, "magnetic_order": "antiferromagnetic"}, "notes_on_the_results": {"notes": ["By Löwdin's projections, Mn1's d orbitals hold 4.90 electrons, and dxy + dx²−y² − (dxz + dyz)/2 − dz² is +0.48, with z along the axis of Vzz; Mn2's d orbitals hold 4.91 electrons, and dxy + dx²−y² − (dxz + dyz)/2 − dz² is −0.39, with z along the axis of Vzz. These counts move charge from anions to cations, so they compare only between sites with like neighbours, and to about 0.03 electron. A positive imbalance makes Vzz more positive, but uneven p orbitals, which aren't counted, often outweigh it.", "The remaining notes are on the crystal's structure and ground state.", "The electrons with a U may settle in several states, and this is the lowest that a search found in this cell."]}, "run_times": {"this_property": ["r²SCAN+U+rVV10 single point with electric field gradients (76 atoms, 60 k-points, spin-polarised): 2.1 min on 16 vCPUs (AMD EPYC).", "r²SCAN+U+rVV10 single point (76 atoms, 60 k-points, spin-polarised): 2.6 min on 16 vCPUs (AMD EPYC).", "Together these used 77 vCPU-minutes."]}}